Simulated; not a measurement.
{"formula": "Ba2ScAg3Bi4", "space_group": "P-4m2", "property": "electric field gradients and quadrupole couplings", "method": {"name": "r²SCAN+rVV10", "program": "dft", "known_error": "In our tests on 74 crystals, none a known magnet or with a U, 83 quadrupole couplings lay typically 10% from the measured ones, but small ones can be far off, and in four salts with nearly degenerate d orbitals Fe's Mössbauer splittings were mostly 1.6 to 3 times too large."}, "notes": ["The gradients are for atoms at rest. Vzz is the tensor's principal value of largest size. A coupling is the size of eQVzz/h, for the isotope's tabulated quadrupole moment Q (Stone, IAEA, INDC(NDS)-0833, 2021, and for Bi arXiv:2503.19488). A site's number counts its element's sites in the structure's order. The gradients are calculated with harder PAW data than usual, which can change the gradients at elements other than Bi by about a tenth.", "Spin–orbit coupling is left out, which can move the gradients at and beside Bi. In our tests it moved some heavy elements' by next to nothing, and Bi's in Bi₂Se₃ by over half.", "The gradients are those of the magnetic state, whose order, uneven filling of the orbitals or slight distortion can give a site a gradient or an asymmetry that the structure's symmetry forbids. Where it makes a site's atoms differ, the largest is given. An NQR line leaves out the hyperfine field of that order, which would split it."], "caution": "Some of these results are doubtful; see the notes after them.", "structure": {"cell": {"a": 4.963, "c": 12.024}, "sites": [["Ba", "2g", 0, 0.5, 0.2682], ["Sc", "1a", 0, 0, 0], ["Ag", "1b", 0.5, 0.5, 0], ["Ag", "2g", 0, 0.5, 0.6291], ["Bi", "1c", 0.5, 0.5, 0.5], ["Bi", "1d", 0, 0, 0.5], ["Bi", "2g", 0, 0.5, 0.8648]], "relaxed_in": "r²SCAN+rVV10", "starting_structure": "a calculated one from the Alexandria database"}, "values": {"sites": {"Ba": {"Vzz_1e21_V_per_m2": -0.48, "asymmetry": 0.37, "isotope": "137Ba", "quadrupole_coupling_size_MHz": 2.72, "highest_NQR_line_MHz": 1.39}, "Sc": {"Vzz_1e21_V_per_m2": -0.07, "asymmetry": 0.0, "isotope": "45Sc", "quadrupole_coupling_size_MHz": 0.361, "highest_NQR_line_MHz": 0.077}, "Ag1": {"Vzz_1e21_V_per_m2": 2.16, "asymmetry": 0.0}, "Ag2": {"Vzz_1e21_V_per_m2": -1.0, "asymmetry": 0.02}, "Bi1": {"Vzz_1e21_V_per_m2": -53.5, "asymmetry": 0.0, "Vzz_axis": "along c", "isotope": "209Bi", "quadrupole_coupling_size_MHz": 546, "highest_NQR_line_MHz": 91.0}, "Bi2": {"Vzz_1e21_V_per_m2": -53.8, "asymmetry": 0.0, "Vzz_axis": "along c", "isotope": "209Bi", "quadrupole_coupling_size_MHz": 549, "highest_NQR_line_MHz": 91.5}, "Bi3": {"Vzz_1e21_V_per_m2": -36.8, "asymmetry": 0.41, "Vzz_axis": "at right angles to c", "isotope": "209Bi", "quadrupole_coupling_size_MHz": 376, "highest_NQR_line_MHz": 61.8}}}, "ground_state": {"method": "r²SCAN+rVV10", "program": "dft", "energy_above_hull_meV_per_atom": 85, "magnetic_order": "ferromagnetic", "kind_of_order_is_decided_in_this_method": false}, "notes_on_the_results": {"notes": ["By Löwdin's projections, Bi1's p orbital along the axis of Vzz holds 1.37 electrons, and the two across it 1.11 each on average; Bi2's p orbital along the axis of Vzz holds 1.37 electrons, and the two across it 1.11 each on average; Bi3's p orbital along the axis of Vzz holds 1.39 electrons, and the two across it 1.32 each on average. These counts move charge from anions to cations, so they compare only between sites with like neighbours, and to about 0.03 electron. In our tests such counts followed large changes of a gradient, but not always those of about 10%.", "At Ba, Sc, Ag1 and Ag2, a coarser mesh of k-points may change the gradient by up to a quarter, or by 0.04 × 10²¹ V/m² where it is small.", "The remaining notes are on the crystal's structure and ground state.", "The magnetic order is undecided, since the lowest states are too close to rank with confidence. DFT often gives a metal weak moments that the real one lacks, so this one's may not be real."]}, "run_times": {"this_property": ["r²SCAN+rVV10 single point with electric field gradients, 2 runs (10 atoms, spin-polarised, 800 eV cutoff): 3.0 min (648 k-points) and 4.8 min (1,352 k-points) on 16 vCPUs (AMD EPYC).", "r²SCAN+rVV10 single point (10 atoms, 288 k-points, spin-polarised): 49 s on 16 vCPUs (Intel Xeon).", "Together these used 2.3 vCPU-hours."]}}